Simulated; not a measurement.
{"formula": "Bi2Se2S", "space_group": "Pnma", "property": "point defect", "of": {"defect": "Pb on Bi's site", "site": ["Bi", "4c", 0.0131, 0.25, 0.1656]}, "method": {"name": "r²SCAN+rVV10 supercell at one k-point, searched from several starting structures in PBEsol, corrected for its size, and set against HSE06's band edges", "program": "VASP 6.6.1, with our DFT code for the band edges and the permittivity, and pydefect 0.10.1 for the correction", "known_error": "Twenty-four acceptors' levels were 0.26 eV from measured ones on average, and mostly too deep; formation energies were 0.5 eV off for Schottky and Frenkel pairs, nearly all in halides, and a like calculation of neutral oxygen vacancies was 0.8 eV off."}, "notes": ["Charges from +3 to −1 were calculated, in a supercell of 60 atoms whose images lie 11.4 Å apart. There, at one mean-value k-point, away from Γ, VASP relaxed 17 defect structures with PBEsol, and then, with r²SCAN+rVV10, the best at each charge that the defect held. A relaxation stops, often at its first step in the second functional, once it is predicted to gain under 4 meV more in the first or 8 meV in the second, and that gain is counted. One that runs out of steps may have up to 50 meV left. The size correction (after Kumagai and Oba) uses a static permittivity of 21 to 110 by axis. Of two sites it is on the one that is lowest at a charge of −1, by 0.08 eV in PBEsol. Its other charges were started only there, and on another site its levels may differ.", "Spin–orbit coupling is left out, and could move a level in the 6p shell of Pb by half an eV or more, though hardly one in its 6s shell.", "The remaining notes are on the crystal's structure and ground state.", "Without spin–orbit coupling, the gap in r²SCAN+rVV10 of a compound of Pb, Bi or Po can be far wider than the real one, as it is in PbTe and Bi₂Te₃.", "With spin–orbit coupling a gap in r²SCAN+rVV10 is usually too narrow, so it needn't be nearer the real one than the gap without."], "caution": "Some of these results are doubtful; see the notes after them.", "values": {"host_band_gap_eV": 1.54, "stable_charges": [1, -1], "transition_levels": [{"charges": "+1/-1", "above_valence_band_eV": 0.29, "below_conduction_band_eV": 1.25}], "formation_energy_with_fermi_level_at_valence_band_top_eV": {"+2": 0.39, "+1": 0.37, "0": 0.92, "-1": 0.94}, "formation_energy_with_fermi_level_in_mid_gap_eV": 0.18, "growth_for_these_energies": {"favours_the_defect": "most", "chemical_potentials_from_elements_at_0_K_eV": {"Pb": -1.34, "Bi": -1.1}, "in_equilibrium_with": ["the phases into which the crystal would decompose, in its place", "elemental Se", "solid Bi₂S₃ from the Materials Project", "solid Bi₂Se₃ from the Materials Project", "solid PbBi₂S₄ from the Materials Project"]}}, "structure": {"cell": {"a": 11.651, "b": 4.084, "c": 11.366}, "sites": [["Bi", "4c", 0.0131, 0.25, 0.1656], ["Bi", "4c", 0.3387, 0.25, 0.9627], ["Se", "4c", 0.0526, 0.25, 0.6337], ["Se", "4c", 0.2217, 0.25, 0.2994], ["S", "4c", 0.3815, 0.25, 0.5546]], "relaxed_in": "r²SCAN+rVV10", "starting_structure": "a calculated one from the Materials Project"}, "ground_state": {"method": "r²SCAN+rVV10", "program": "our DFT code", "energy_above_hull_meV_per_atom": 9, "magnetic_order": "none"}, "notes_on_the_results": {"notes": ["Aligned by the mean electrostatic potential, HSE06's valence-band top lies 0.21 eV below r²SCAN+rVV10's, and its conduction-band bottom 0.07 eV above r²SCAN+rVV10's, whose gap is 1.26 eV with the supercell's settings. These values leave out spin–orbit coupling, which narrows the ground state's gap by 0.47 eV. Unless it is said below, a deep level stays put while those edges move, so its depth changes by that edge's shift.", "The level (+1/−1) takes more than one electron at once (negative U), and there the charge 0 lies 0.27 eV higher.", "At a charge of −1, it has 3 S at 2.87 to 2.95 Å and 4 Se at 3.01 to 3.37 Å, where Bi had 3 S at 2.70 to 2.93 Å and 4 Se at 2.87 to 3.42 Å. At a charge of +1, it has 3 S at 2.81 to 2.98 Å and 4 Se at 2.88 to 3.27 Å, where Bi had 3 S at 2.70 to 2.93 Å and 4 Se at 2.87 to 3.42 Å, and lies 0.5 Å off the site, and 2 S atoms have moved 0.7 to 0.8 Å off their sites, and two S have formed a bond of 2.10 Å.", "These energies put the crystal 8 meV per atom above its competing phases of other formulas, which is within the functional's error, so it is taken as level with them, which narrows the chemical potentials' range or fixes them.", "These further numbers aren't settled. A state at a charge of +3 isn't counted, since a carrier is too loosely held for this method to be trusted on its energy. If it is counted, then by r²SCAN+rVV10's own states, at +3, +2, +1, 0 and −1, (+3/+1) lies 0.06 eV above the valence-band top. A carrier in a wide orbital is counted from its band edge there, and moves with it from r²SCAN to HSE06. The energy of so spread a hole depends on the cell. At its one k-point, the perfect crystal's highest filled level lies 0.12 eV below the valence-band top.", "With the Fermi level less than 0.59 eV below the conduction-band bottom its energy is below zero, so it would form until it had pushed the Fermi level back.", "At a charge of +2, where it isn't stable, the last carriers may be the band's own, which only so small a cell holds near the defect. Only the nearest neighbours are listed, so longer bonds may be left out.", "The remaining notes are on the crystal's structure and ground state.", "The crystal lies 9 meV per atom above another structure of this formula, one built by analogy with a form of Bi₂Te₂S, in space group R-3m.", "The ground state's band edges weren't searched for again with spin–orbit coupling, so its gap with that may be too wide."]}, "run_times": {"this_property": ["Our DFT code, r²SCAN single point, 2 runs (20 atoms): 18 s (20 k-points) and 24 s (84 k-points) on 4 vCPUs.", "Our DFT code, r²SCAN single point with band energies, 3 runs (20 atoms, 20 k-points): from 26 s (bands at 24 k-points) to 33 s (bands at 18 k-points) on 4 vCPUs (Intel Xeon), summing to 91 s.", "Our DFT code, HSE06 single point with band energies (20 atoms, 32 k-points, bands at 4 k-points): 3.4 min on 32 vCPUs (AMD EPYC).", "Our DFT code, r²SCAN single point with band energies (20 atoms, 63 k-points, bands at 4 k-points): 36 s on 4 vCPUs (AMD EPYC).", "Our DFT code, r²SCAN DFPT Γ-point phonons, permittivity and Born charges with their ground state (20 atoms, 40 k-points, further k-points of its own for the field's response): 3.8 min on 16 vCPUs (AMD EPYC).", "pydefect, finite-size charge corrections, 18 runs: 3 to 4 s each on 4 vCPUs (AMD EPYC), summing to 68 s.", "Its runs, timed or not, include those on the perfect crystal, and any on an element, but not those behind its hull of competing phases."]}}